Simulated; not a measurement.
{"formula": "LaZnF5", "space_group": "C2/c", "property": "Bader charges", "method": {"name": "r²SCAN, with Bader's analysis of the density", "program": "our DFT code", "known_error": "In our tests on over 100 crystals, our DFT code's and VASP's mean charges of an element differed by 0.01 e in the median, and by about 0.3 e at most, in perchlorates, where our DFT code's match a calculation with all the electrons."}, "notes": ["A Bader charge is not an oxidation state: in a salt it's usually smaller, and in an alloy it also counts how the atoms share the space.", "Our own script averages the atoms' charges, and gives any maximum of the density on a bond between two like atoms of a non-metal or metalloid to those atoms.", "The remaining notes are on the crystal's structure and ground state.", "The gap of a halide in r²SCAN is typically 25 to 35% too narrow, by our tests."], "structure": {"cell": {"a": 9.331, "b": 6.761, "c": 7.967, "beta": 115.22}, "sites": [["La", "4e", 0, 0.443, 0.25], ["Zn", "4a", 0, 0, 0], ["F", "4e", 0, 0.0861, 0.25], ["F", "8f", 0.0106, 0.304, 0.9692], ["F", "8f", 0.2307, 0.0219, 0.6181]], "relaxed_in": "r²SCAN", "starting_structure": "a calculated one from the Alexandria database"}, "values": {"mean_charges_e": {"La": 2.39, "Zn": 1.54, "F": -0.78}, "mean_basin_volumes_Å3": {"La": 18.8, "Zn": 8.7, "F": 16.6}}, "ground_state": {"method": "r²SCAN", "program": "our DFT code", "energy_above_hull_meV_per_atom": 103, "magnetic_order": "none"}, "notes_on_the_results": {"notes": ["The basins leave out 3% of the cell, where the density is under 0.001 electrons per bohr³."]}, "run_times": {"this_property": ["Our DFT code, r²SCAN single point with Bader charges (14 atoms, 192 k-points): 10 s on 16 vCPUs (AMD EPYC)."]}}